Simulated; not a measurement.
{"film": "Rh", "face": "Rh(111)", "precursor": "Rh(CH2CHCH2)3", "co_reactants": ["(CH3)3CNH2"], "about": "A calculated cycle of thermal atomic layer deposition (ALD), in growth on one face of the film itself, so it says nothing of nucleation on another material. Its values are calculated, and use a measurement only where they say so. The precursor and the process may never have been tried, and volatility wasn't calculated. * marks an adsorbed species, (g) a gas and (s) a solid. Formulas show which atoms are joined, and no multiple bonds.", "caveat": "In rev-vdW-DF2's tests of this slab with Cl, CO and an adatom, a finer k-mesh than the energies' moved an energy of adsorption by up to 0.01 eV (0.6%), a wider cell (where the site was the same) by 0.04 eV (2.1%), and more held layers by 0.06 eV (3.0%), where the percentages are of those energies' mean size. The clean slab has no moment in rev-vdW-DF2, but r²SCAN+rVV10 has a magnetic state that is 3 meV an atom lower, which isn't used.", "series": ["Thermal ALD on Rh(111) with (CH3)3CNH2, in which the metal's precursor changes", "Thermal ALD on Rh(111) from Rh(CH2CHCH2)3, in which the co-reactant changes", "Thermal ALD from Rh(CH2CHCH2)3 and (CH3)3CNH2, in which the film or its face changes"], "conditions": "Rh(CH2CHCH2)3 at 10 Pa for 2 s, then (CH3)3CNH2 at 100 Pa for 10 s, each followed by 5 s in vacuum.", "method": {"slab": "The slab was cut from the crystal at rev-vdW-DF2's lattice (a = 3.811 Å), and is 6.6 Å thick, with its lowest 50% of atoms held.", "dft": "Plane-wave PAW DFT in our DFT code. Each adsorbed fragment and each step was calculated alone on a slab about 11 to 14 Å wide. Learned potentials proposed poses and paths, and rev-vdW-DF2 gave the structures and the adsorbates' harmonic vibrations. r²SCAN+rVV10, optB88-vdW and RPBE are single points on those. optB88-vdW is close kin to rev-vdW-DF2, so their agreement shows little. RPBE has no dispersion, and can leave a molecule unbound on those structures, which acts as a false barrier to its landing, so its kinetics means little for bulky precursors.", "network": "The steps were listed by rule: the loss of each ligand, the scissions of small fragments, chosen transfers of H and of ligands, and the ways to volatile products. A step outside that list may be faster. A metal complex or silane that any of our cycles doses is taken only in the pose in which it lands, even where a step makes it on the face. Some have a form that is lower by 0.2 to about 2 eV, so such a step can be far too slow. A larger ligand breaks down only by the one or two routes that a rough search with the learned potential PET-MAD found easiest, and takes H in one order. That choice matters: for one Ru precursor, adding other cycles' carbon fragments cut the growth 7 to 600 times, and the precursor's own deposition thousands of times.", "rates": "Harmonic transition-state theory, on the adsorbates' own modes less a saddle's lowest, with those under 50 cm⁻¹ raised to that, and ideal gases with their full entropy. There's no tunnelling, and equivalent paths count once. Diffusion and a molecule's landing in its adsorbed state are assumed to have no barrier. An atom joins or leaves a solid, with no barrier, as a bare adatom. On a flat face a lone one usually lies well above the solid, so the last ligand may leave more easily at a real step or island. A metal atom can also do so with one of the face's O, as at a kink, and in a further run with one halogen. Either can give etching, which may or may not be real. Where DFT's layers of a compound film's own elements, or of Al or Zn, gather into islands, atoms also pass straight between those and the solids, which can speed etching as well as growth, though a step's values are a lone adatom's. Other atoms first have to leave theirs.", "simulation": "Our own mean-field rate equations, with 15 sites a nm² and nothing fitted to measurements, ran from the clean face for up to 100 cycles. Residues can go on building up for thousands, so even a growth that isn't marked as still changing may later fall, or stop. By-products never return, one with a metal, Si or B but no C or H leaves no faster than its vapour pressure in that functional allows (where it isn't also a reactant, and the calculated solids and 100 Pa of O2 can make it up; RPBE's is often many powers of ten above the others', and can give false etching), and the face keeps its structure. In a cycle, residues stay on top and block the face, and a solid that their chemical potentials favour is only noted. The precursor was also run by itself, on the steps that all its cycles on this face share, and once more with its metal's carbides, nitrides, oxides and phosphides free to grow and one atomic layer of the film within reach. Any carbon of its own can also become graphite, with no barrier, in a third such run, and in no other. In those three its own O, and its N except on a nitride, are crowded as its other fragments are. No other solid has a surface of its own, so the model can miss the growth of an oxide that ends a real window. The cycles ended sooner only where they repeated exactly, or were very slow to integrate. Any others are marked as still changing if their deposit varied by over 5% plus 0.005 atoms a nm² in the last 30, unless they swing. A swing's mean can depend on the time steps. Bare foreign adatoms that are under 1e-20 a site name no solid, unless the face also holds islands of them, or bare carbon chains.", "crowding": "A fragment's binding weakens as in DFT's layers of it, or of one with the same two or more atoms other than H, and steeply beyond the densest, which a small cell can make too sharp for a large ligand. Any other, and NH3, is raised by the layer's spreading pressure times its van der Waals footprint, and if it's volatile by at most its binding. Any attraction in DFT's layers is left out, unless single atoms gather into islands. A gas with a calculated vapour pressure counts as volatile above 1e-4 Pa, a sharp switch that can itself start or stop the growth. Only this cycle's own layers lend their curves, so another cycle on this face may crowd the same fragment differently. A molecule that may lie on top of the layer takes almost no room, so one that evaporates slowly can pile up past a layer. A metal complex's saddle is raised as its reactants are, and any other by the mean of its two sides. There are no hydrogen bonds between unlike species, so NH3 and H2O are hindered too much. In 5678 of our rev-vdW-DF2 calculations of a fragment or a saddle in a layer of another, made after this rule was chosen, the mean rise was 0.52 eV, and 0.80 eV by this rule, whose mean error was 0.50 eV (77% of the rises' mean size). 40% of those layers were of O, CO, Cl or F, and 75% on pure metals. A full layer can jam, since a step's products need their whole size in it, which can give a false lack of growth. Growth can be very sensitive to those sizes: making one residue 7% smaller cut one cycle's a hundredfold, and giving fragments that differ only in H their own sizes, in place of one, moved some onsets by over 200 K, in several functionals alike. The model also assumes that H crowds only H, that bare metal atoms crowd only each other, that a co-reactant's own O, N, halogen, Si, B, Al or Zn species crowd only each other (but for O beside a halide or oxide precursor), and that all the rest crowd each other. In DFT's layers those groups do crowd each other. The assumption stands in for a real layer's defects and for reactions on top of it, so the groups' amounts can add up to more than a real face holds. One further run has a single group. Where a layer was calculated in two cells, and its lone fragment binds more strongly in the wider one than in the narrower, that gain is left out, as is any smaller repulsion."}, "checks_against_measurements": ["This model missed our pass mark against published processes (70% of each outcome right, and temperatures within 50 K, better than guessing their median and 75% in order). So did an earlier version, whose cases guided its changes. It ran at its own doses, on flat faces, and is fitted to no case, but wasn't built blind to any. Growth counted, self-limited or not, at any temperature that the paper tried, unless one foreign solid stayed favoured. The figures are rev-vdW-DF2's. Its new cases are too few for a pass. Of 6 processes that grew the metal, it grew it in 3, but all of those are just old cases with one more dose. In 6 that grew an oxide or a nitride, it grew no metal, but nothing else either. For 7 precursors, its temperatures of decomposition were a mean 219 K from the published ones (42% of the absolute temperature; +162 K with its sign), or 120 K (23%; +40 K) if their carbon can become graphite, against 85 K for guessing their median. Many of the published ones are only upper bounds, and one is disputed. On the old cases, which are no test of the changes, it grew the metal in 19 of the 24 that did (RPBE in 4, and rev-vdW-DF2 in 2 if every adsorbate crowds every other), and wrongly in 3 of the 11 that didn't. It was off by 78 K (16%; +58 K) in 18 lowest reported temperatures of growth, against 47 K for guessing, and by 267 K (50%; +255 K) in 8 of decomposition, or 126 K (24%; +37 K) with graphite, against 86 K. Temperatures outside 50 to 650 °C count as those ends, and without graphite 9 of the 15 precursors didn't decompose below 650 °C. Most of the processes that grew the metal burn the ligands of Ru, Rh or Ir, and none confirms the model's growth from a chloride, or of a silicide or an aluminide.", "Against the tabulated enthalpies of 26 whole reactions of 12 precursors (halides, carbonyls and RuO₄), for each molecule of precursor, the mean absolute error was 1.57 eV (47% of the mean size) in rev-vdW-DF2, 1.59 (47%) in r²SCAN+rVV10, 1.94 (57%) in optB88-vdW and 1.76 (52%) in RPBE. Every one was too far uphill in every method, so the methods' spread doesn't show this error. VASP repeated three of them in all but RPBE, and was a further 0.05 to 0.36 eV uphill (2% to 13% of the error). In rev-vdW-DF2, 93 differences between them of over 0.3 eV (5.1 on average) were 15% off, and 95% had the right sign. So rev-vdW-DF2 missed our pass mark (0.5 eV and 15%). For 3 that burn two precursors' ligands, the mean absolute error was 5.53 eV (8.9% of the mean size) in rev-vdW-DF2, 4.46 (7.1%) in r²SCAN+rVV10, 5.67 (9.1%) in optB88-vdW and 4.88 (7.8%) in RPBE. So rev-vdW-DF2 missed our pass mark (the same).", "Against 15 barriers of small molecules on Ru, Rh, Ir and NiAl, derived from measurements (three are those of functionals that match molecular beams, one of them RPBE), the mean absolute error was 0.41 eV (46% of the mean size) in rev-vdW-DF2, 0.50 (55%) in r²SCAN+rVV10, 0.35 (39%) in optB88-vdW and 0.16 (18%) in RPBE. On average rev-vdW-DF2 put the 7 from the gas 0.56 eV (77%) too low, the 5 splittings on the surface 0.29 eV (31%) too low and the 3 recombinations 0.28 eV (22%) too high. In rev-vdW-DF2, 29 differences between them of over 0.2 eV (0.87 on average) were 58% off, and 86% had the right sign. So rev-vdW-DF2 missed our pass mark (0.2 eV and 25%, with differences under 50% off and 85% right in sign). RPBE met it. Trends between faces are barely tested. No measured case had a halogen, a precursor or a large ligand, or was on Mo or a silicide.", "Against 9 binding energies of H, O and small molecules on Ru, Rh and Ir, derived from measurements, the mean absolute error was 0.33 eV (29% of the mean size) in rev-vdW-DF2, 0.49 (43%) in r²SCAN+rVV10, 0.33 (29%) in optB88-vdW and 0.29 (25%) in RPBE. In rev-vdW-DF2, all of them were too strong. RPBE's error is mostly that of NH₃ and two alkanes, which it binds too weakly or not at all. In rev-vdW-DF2, 7 differences between them of over 0.2 eV (0.61 on average) were 25% off, and 100% had the right sign. So rev-vdW-DF2 missed our pass mark (0.2 eV and 25%, with differences under 50% off and 85% right in sign). Trends between faces are barely tested. No measured case had a halogen, a precursor or a large ligand, or was on Mo or a compound."], "this_network": {"fragments": 78, "steps": {"with a saddle": 120, "with an estimated top": 1}, "layers": 12}, "how_steps_are_given": "Each functional's list is the reaction energy and the barrier (electronic, in eV), and log10 of the rate constant per second at 200, 300 and 400 °C. All are for the bare face, and count from reactants that lie apart, so crowding changes them. A rate is the constant times each reactant's coverage, and a landing's is for one site at its dose's pressure. The bonds and the prefactor are rev-vdW-DF2's, and the prefactor goes with the electronic barrier at 300 °C. The lists of fastest steps rank only scissions, chosen transfers and desorption, and not additions or most other reverse steps, which may be faster.", "cycle": {"simulation": "rev-vdW-DF2's at 400 °C", "outcome": "unlimited growth, with solid C favoured", "its last cycle's balance for each Rh atom, to two figures, without traces but with side reactions, which an endless supply of gas can make huge": "Rh(CH2CHCH2)3(g) + 0.13 (CH3)3CNH2(g) → Rh(s) + 4.7 C2H2(g) + 0.13 HCN(g) + 3.5 H2(g)", "route": "One closed route along that cycle's net flows, for one unit of Rh. Others run beside it, so its net reaction needn't be the balance. On balance this route takes up no (CH3)3CNH2.", "net": {"reaction": "Rh(CH2CHCH2)3(g) → Rh(s) + 9/2 C2H2(g) + 3 H2(g)", "electronic energy, and free energy at 200, 300 and 400 °C with each gas at 1 bar, in eV": {"rev-vdW-DF2": [9.83, 4.28, 3.32, 2.35], "r²SCAN+rVV10": [10.6, 5.05, 4.09, 3.12], "optB88-vdW": [9.57, 4.02, 3.06, 2.09], "RPBE": [8.92, 3.36, 2.4, 1.43]}, "agreement": "The functionals agree on the sign at 300 °C, where they differ by up to 1.69 eV, or 53% of its mean size.", "by_other_methods": {"about": "Enthalpy at 298 K, partly from measurement. The gases and the solid's free atoms are in each method, in Gaussians, with rev-vdW-DF2's vibrations. The atoms condense by their elements' measured enthalpies of sublimation (CRC Handbook, 2000), and a compound forms from its elements in rev-vdW-DF2. It has no spin–orbit coupling, whose lowering of a heavy atom would put deposition further downhill. No rate or simulation uses it. Against the tabulated enthalpies of 12 reductions of gaseous halides and oxides by H₂, the mean absolute error was 0.46 eV (20% of the mean size) in ωB97M-V, 0.55 (23%) in ωB97M(2) and 0.35 (15%) in CCSD(T). So ωB97M-V missed our pass mark (0.5 eV and 15%). On the 26 reactions by which the slabs' methods were checked, the mean absolute error was 0.72 eV (21% of the mean size) in ωB97M-V, 0.85 (25%) in ωB97M(2) and 0.32 (9.4%) in CCSD(T). On the 3 that burn ligands, the mean absolute error was 1.68 eV (2.7% of the mean size) in ωB97M-V, 1.68 (2.7%) in ωB97M(2) and 0.32 (2.1%) in CCSD(T) (on the 1 that gave a value). No scored case had Rh or Ir.", "enthalpy_at_25_°C_eV": {"CCSD(T)": 8.2, "ωB97M-V": 8.04, "ωB97M(2)": 8.66}}}, "doses": [{"dose": "Rh(CH2CHCH2)3", "sum": "Rh(CH2CHCH2)3(g) → Rh(s) + 9/2 C2H2(g) + 3 H2(g)", "steps": [{"step": "Rh(CH2CHCH2)3(g) → Rh(CH2CHCH2)3*", "rev-vdW-DF2": [-2.86, 0.0, 3.7, 3.7, 3.7], "r²SCAN+rVV10": [-3.39, 0.0, 3.7, 3.7, 3.7], "optB88-vdW": [-2.84, 0.0, 3.7, 3.7, 3.7], "RPBE": [-0.22, 0.0, 0.7, 0.2, -0.1]}, {"step": "Rh(CH2CHCH2)3* → Rh(CH2CHCH2)2(CH2CHCH)* + H*", "rev-vdW-DF2": [-0.78, 0.2, 11.9, 12.2, 12.3], "r²SCAN+rVV10": [-0.87, 0.2, 11.9, 12.1, 12.3], "optB88-vdW": [-0.7, 0.23, 11.5, 11.8, 12.0], "RPBE": [-0.73, 0.22, 11.7, 12.0, 12.2], "bonds_at_the_saddle": "C–H 1.56 Å", "log10_prefactor": 13.9}, {"step": "Rh(CH2CHCH2)2(CH2CHCH)* → Rh(CH2CHCH2)2* + CH2CHCH*", "rev-vdW-DF2": [-0.1, 0.16, 11.5, 11.8, 12.0], "r²SCAN+rVV10": [-0.18, 0.15, 11.6, 11.9, 12.1], "optB88-vdW": [-0.08, 0.17, 11.4, 11.7, 11.9], "RPBE": [-0.31, 0.14, 11.8, 12.0, 12.2], "bonds_at_the_saddle": "Rh–C 2.67 Å", "log10_prefactor": 13.2}, {"step": "Rh(CH2CHCH2)2* → Rh(CH2CHCH2)(CH2CHCH)* + H*", "rev-vdW-DF2": [-0.5, 0.34, 9.9, 10.4, 10.7], "r²SCAN+rVV10": [-0.62, 0.27, 10.7, 11.0, 11.3], "optB88-vdW": [-0.41, 0.45, 8.8, 9.4, 9.9], "RPBE": [-0.34, 0.49, 8.4, 9.1, 9.6], "bonds_at_the_saddle": "C–H 1.39 Å", "log10_prefactor": 13.4}, {"step": "Rh(CH2CHCH2)(CH2CHCH)* → Rh(CH2CHCH2)* + CH2CHCH*", "rev-vdW-DF2": [0.38, 0.4, 9.1, 9.8, 10.4], "r²SCAN+rVV10": [0.45, 0.46, 8.5, 9.4, 10.0], "optB88-vdW": [0.4, 0.43, 8.8, 9.6, 10.2], "RPBE": [0.1, 0.2, 11.3, 11.6, 11.9], "bonds_at_the_saddle": "Rh–C 3.12 Å", "log10_prefactor": 13.4}, {"step": "Rh(CH2CHCH2)* → Rh* + CH2CHCH2*", "rev-vdW-DF2": [0.16, 0.38, 8.5, 9.1, 9.5], "r²SCAN+rVV10": [0.1, 0.34, 9.0, 9.5, 9.8], "optB88-vdW": [0.17, 0.41, 8.1, 8.8, 9.2], "RPBE": [0.56, 0.82, 3.8, 5.2, 6.2], "bonds_at_the_saddle": "Rh–C 2.18 Å", "log10_prefactor": 12.4}, {"step": "CH2CHCH2* → CH2CHCH* + H*", "rev-vdW-DF2": [0.06, 0.53, 8.2, 9.0, 9.5], "r²SCAN+rVV10": [0.0, 0.5, 8.6, 9.3, 9.8], "optB88-vdW": [0.17, 0.66, 6.9, 7.9, 8.6], "RPBE": [0.19, 0.68, 6.7, 7.7, 8.4], "bonds_at_the_saddle": "C–H 1.60 Å", "log10_prefactor": 13.7}, {"step": "CH2CHCH* → CH2CHC* + H*", "times": "3", "rev-vdW-DF2": [-0.22, 0.32, 10.7, 11.1, 11.4], "r²SCAN+rVV10": [-0.28, 0.3, 10.9, 11.3, 11.5], "optB88-vdW": [-0.15, 0.4, 9.9, 10.4, 10.8], "RPBE": [-0.17, 0.38, 10.1, 10.6, 11.0], "bonds_at_the_saddle": "C–H 1.57 Å", "log10_prefactor": 13.9}, {"step": "CH2CHC* → CHCHC* + H*", "times": "3", "rev-vdW-DF2": [0.02, 0.55, 8.4, 9.2, 9.8], "r²SCAN+rVV10": [-0.09, 0.49, 9.1, 9.8, 10.3], "optB88-vdW": [0.13, 0.66, 7.2, 8.2, 9.0], "RPBE": [0.15, 0.68, 7.0, 8.1, 8.9], "bonds_at_the_saddle": "C–H 1.58 Å", "log10_prefactor": 14.1}, {"step": "CHCHC* → CCHC* + H*", "times": "3", "rev-vdW-DF2": [0.23, 0.75, 6.4, 7.6, 8.4], "r²SCAN+rVV10": [0.19, 0.75, 6.4, 7.6, 8.4], "optB88-vdW": [0.32, 0.84, 5.5, 6.8, 7.8], "RPBE": [0.29, 0.81, 5.8, 7.1, 8.0], "bonds_at_the_saddle": "C–H 1.63 Å", "log10_prefactor": 14.2}, {"step": "CCHC* → CHC* + C*", "times": "3", "rev-vdW-DF2": [-0.02, 1.13, 2.1, 4.2, 5.6], "r²SCAN+rVV10": [-0.18, 1.13, 2.2, 4.2, 5.6], "optB88-vdW": [0.04, 1.13, 2.2, 4.2, 5.6], "RPBE": [0.07, 1.18, 1.6, 3.7, 5.2], "bonds_at_the_saddle": "C–C 2.15 Å", "log10_prefactor": 14.1}, {"step": "C* + H* → CH*", "times": "3/2", "rev-vdW-DF2": [-0.28, 0.74, 5.5, 6.9, 7.8], "r²SCAN+rVV10": [-0.17, 0.82, 4.7, 6.2, 7.3], "optB88-vdW": [-0.35, 0.74, 5.5, 6.9, 7.9], "RPBE": [-0.37, 0.73, 5.6, 7.0, 8.0], "bonds_at_the_saddle": "C–H 1.61 Å", "log10_prefactor": 13.4}, {"step": "CH* + C* → CHC*", "times": "3/2", "rev-vdW-DF2": [0.45, 1.33, -1.1, 1.3, 3.1], "r²SCAN+rVV10": [0.57, 1.42, -2.1, 0.5, 2.4], "optB88-vdW": [0.45, 1.31, -1.0, 1.5, 3.2], "RPBE": [0.42, 1.3, -0.8, 1.6, 3.3], "bonds_at_the_saddle": "C–C 2.29 Å", "log10_prefactor": 13.0}, {"step": "CHC* + H* → C2H2*", "times": "9/2", "rev-vdW-DF2": [-0.27, 0.7, 6.0, 7.3, 8.3], "r²SCAN+rVV10": [-0.17, 0.75, 5.4, 6.8, 7.8], "optB88-vdW": [-0.4, 0.7, 6.0, 7.3, 8.3], "RPBE": [-0.39, 0.7, 6.0, 7.3, 8.2], "bonds_at_the_saddle": "C–H 1.61 Å", "log10_prefactor": 13.5}, {"step": "C2H2* → C2H2(g)", "times": "9/2", "rev-vdW-DF2": [2.86, 2.86, -13.0, -7.8, -4.2], "r²SCAN+rVV10": [3.15, 3.15, -16.1, -10.4, -6.4], "optB88-vdW": [2.71, 2.71, -11.5, -6.6, -3.1], "RPBE": [2.1, 2.1, -5.0, -1.2, 1.5], "log10_prefactor": 17.3}, {"step": "2 H* → H2*, with no saddle by assumption", "times": "3", "note": "Many starts of H2* fell apart as they relaxed on the learned potential PET-MAD, so the simulation lets it split and rejoin with no saddle, beside any path that has one. DFT didn't test that.", "reaction_energy_eV": {"rev-vdW-DF2": 0.57, "r²SCAN+rVV10": 0.62, "optB88-vdW": 0.53, "RPBE": 0.53}}, {"step": "H2* → H2(g)", "times": "3", "rev-vdW-DF2": [0.47, 0.47, 9.4, 10.2, 10.7], "r²SCAN+rVV10": [0.65, 0.65, 7.4, 8.6, 9.3], "optB88-vdW": [0.39, 0.39, 10.3, 10.9, 11.3], "RPBE": [0.22, 0.22, 12.0, 12.3, 12.6], "log10_prefactor": 14.3}, {"step": "Rh* → Rh(s)", "reaction_energy_eV": {"rev-vdW-DF2": -1.55, "r²SCAN+rVV10": -1.62, "optB88-vdW": -1.47, "RPBE": -1.36}}]}]}, "competing_reactions": {"fastest_steps_of_each_reactant_and_ligand": {"Rh(CH2CHCH2)3*": [{"step": "Rh(CH2CHCH2)3* → Rh(CH2CHCH2)2* + CH2CHCH2*", "rev-vdW-DF2": [-0.93, 0.0, 13.0, 13.1, 13.1], "r²SCAN+rVV10": [-1.04, 0.0, 13.0, 13.1, 13.1], "optB88-vdW": [-0.96, 0.02, 13.0, 13.1, 13.1], "RPBE": [-1.23, 0.0, 13.0, 13.1, 13.1], "bonds_at_the_saddle": "Rh–C 2.63 Å", "log10_prefactor": 13.1}, {"step": "Rh(CH2CHCH2)3* → Rh(CH2CHCH2)2(CH2CHCH)* + H*", "values": "as above"}, {"step": "Rh(CH2CHCH2)3* + H* → Rh(CH2CHCH2)2* + CH3CHCH2*", "note": "Its top isn't a converged saddle, but is held where a learned potential's was.", "rev-vdW-DF2": [-0.54, 0.28, 11.2, 11.8, 12.2], "r²SCAN+rVV10": [-0.57, 0.31, 10.8, 11.5, 12.0], "optB88-vdW": [-0.65, 0.24, 11.6, 12.2, 12.6], "RPBE": [-1.05, 0.05, 13.0, 13.1, 13.1], "log10_prefactor": 14.3}, {"step": "Rh(CH2CHCH2)3* → Rh(CH2CHCH2)3(g)", "rev-vdW-DF2": [2.86, 2.86, -12.1, -6.6, -2.8], "r²SCAN+rVV10": [3.39, 3.39, -17.6, -11.2, -6.8], "optB88-vdW": [2.84, 2.84, -11.9, -6.5, -2.7], "RPBE": [0.22, 0.22, 13.0, 13.1, 13.1], "log10_prefactor": 18.5}], "(CH3)3CNH2*": [{"step": "(CH3)3CNH2* → CH3C(CH2)(CH3)NH2* + H*", "rev-vdW-DF2": [-0.02, 0.64, 6.9, 7.9, 8.6], "r²SCAN+rVV10": [-0.12, 0.6, 7.3, 8.2, 8.9], "optB88-vdW": [0.07, 0.75, 5.7, 6.9, 7.7], "RPBE": [0.28, 0.92, 4.0, 5.5, 6.5], "bonds_at_the_saddle": "C–H 1.52 Å", "log10_prefactor": 13.5}, {"step": "(CH3)3CNH2* → (CH3)3CNH2(g)", "rev-vdW-DF2": [1.44, 1.44, 2.5, 5.0, 6.7], "r²SCAN+rVV10": [1.67, 1.67, 0.0, 3.0, 5.0], "optB88-vdW": [1.51, 1.51, 1.7, 4.4, 6.2], "RPBE": [0.32, 0.32, 13.0, 13.1, 13.1], "log10_prefactor": 17.6}], "CH2CHCH2*": [{"step": "CH2CHCH2* → CH2CHCH* + H*", "values": "as above"}]}, "the_precursor_alone": {"about": "One dose and purge of the precursor on the clean face at 400 °C, in rev-vdW-DF2's simulation.", "gases_given_off_less_taken_up_per_nm2": {"H2(g)": 9.4, "C2H2(g)": 1.9, "Rh(CH2CHCH2)3(g)": -1.7}, "left_on_each_nm2": {"CCHC*": 3.6, "C2*": 0.53, "C*": 0.11}, "one_of_its_routes": "Rh(CH2CHCH2)3(g) → Rh(s) + 3 CCHC* + 6 H2(g)", "steps": [{"step": "Rh(CH2CHCH2)3(g) → Rh(CH2CHCH2)3*", "values": "as above"}, {"step": "Rh(CH2CHCH2)3* → Rh(CH2CHCH2)2* + CH2CHCH2*", "values": "as above"}, {"step": "Rh(CH2CHCH2)2* → Rh(CH2CHCH2)(CH2CHCH)* + H*", "values": "as above"}, {"step": "Rh(CH2CHCH2)(CH2CHCH)* → Rh(CH2CHCH2)* + CH2CHCH*", "values": "as above"}, {"step": "Rh(CH2CHCH2)* → Rh* + CH2CHCH2*", "values": "as above"}, {"step": "CH2CHCH2* → CH2CHCH* + H*", "times": "2", "values": "as above"}, {"step": "CH2CHCH* → CH2CHC* + H*", "times": "3", "values": "as above"}, {"step": "CH2CHC* → CHCHC* + H*", "times": "3", "values": "as above"}, {"step": "CHCHC* → CCHC* + H*", "times": "3", "values": "as above"}, {"step": "2 H* → H2*, with no saddle by assumption", "times": "6", "values": "as above"}, {"step": "H2* → H2(g)", "times": "6", "values": "as above"}, {"step": "Rh* → Rh(s)", "values": "as above"}]}, "by_thermodynamics": {"about": "Each reactant's most favourable overall reaction by itself or with the film, whatever its rate, among the calculated solids and this network's gases, by rev-vdW-DF2's free energy at 300 °C.", "Rh(CH2CHCH2)3": {"reaction": "Rh(CH2CHCH2)3(g) → Rh(s) + 21/4 C(s) + 15/4 CH4(g)", "electronic energy, and free energy at 200, 300 and 400 °C with each gas at 1 bar, in eV": {"rev-vdW-DF2": [-5.27, -6.95, -7.27, -7.58], "r²SCAN+rVV10": [-5.4, -7.09, -7.41, -7.71], "optB88-vdW": [-5.31, -6.99, -7.31, -7.62], "RPBE": [-4.77, -6.46, -6.78, -7.08]}, "agreement": "The functionals agree on the sign at 300 °C, where they differ by up to 0.63 eV, or 9% of its mean size."}, "(CH3)3CNH2": {"reaction": "(CH3)3CNH2(g) → 5/4 C(s) + 1/2 N2(g) + 11/4 CH4(g)", "electronic energy, and free energy at 200, 300 and 400 °C with each gas at 1 bar, in eV": {"rev-vdW-DF2": [-0.53, -2.19, -2.48, -2.77], "r²SCAN+rVV10": [-0.49, -2.15, -2.44, -2.73], "optB88-vdW": [-0.62, -2.29, -2.58, -2.87], "RPBE": [-0.92, -2.58, -2.88, -3.17]}, "agreement": "The functionals agree on the sign at 300 °C, where they differ by up to 0.44 eV, or 17% of its mean size."}}, "decomposition_in_the_gas": {"method": "Single points in Gaussian bases in our DFT code, on PBE0-D3(BJ) structures, for the single steps that a search with the learned potential OrbMol-v2 found likeliest. Saddles have transition-state theory's rates, and bonds that break without one a ceiling, from rejoining at every collision. The rates are for 10 Pa of the vapour in 100 Pa of N2, and are forward ones alone, so less is lost where the products rejoin. Surfaces, chains and routes of several steps aren't counted, and can be far faster. Against 5 measured rates of silanes' and aluminium alkyls' eliminations at high pressure, the rates were off by a mean factor of 18.1 in ωB97M-V, 19.8 in PBE0-D3(BJ) and 86.0 in r²SCAN-D4. As free-energy barriers, in ωB97M-V, 8 differences between them of over 0.2 eV (0.68 on average) were 29% off, and 100% had the right sign. So ωB97M-V missed our pass mark (tenfold, with differences under 50% off and 85% right in sign). No transition metal's rate was checked, nor the slowing at low pressure. These rates aren't in the simulation.", "Rh(CH2CHCH2)3": {"fastest_at_400_°C": "Rh(CH2CHCH2)3 → Rh(CH2CHCH2)2 + CH2CHCH2", "doubts": ["Some of these results are doubtful; see the notes after them."], "log10 of a ceiling on the calculated channels' forward rate per second at 200, 300 and 400 °C": {"ωB97M-V": [-1.8, 1.6, 3.9], "PBE0-D3(BJ)": [-2.3, 1.6, 4.2], "r²SCAN-D4": [-3.0, 1.0, 3.7], "ωB97M(2)": [-7.4, -2.7, 0.6], "CCSD(T)": [-5.3, -1.0, 2.1]}, "notes_on_the_results": {"doubts": ["The total lacks Rh(CH2CHCH2)3 → RhH(CH2CHCH2)2 + CH2CCH2, which has no rate but may be faster.", "ωB97M-V's energy of Rh(CH2CHCH2)3 → Rh(CH2CHCH2)2 + CH2CHCH2 is 34 kJ/mol below CCSD(T)'s 261 (both electronic), so the main value is unsure.", "The energy of Rh(CH2CHCH2)3 → Rh(CH2CHCH2)2 + CH2CHCH2 by ωB97M(2) lies 51 kJ/mol outside the other functionals' 221 to 227 (all electronic). Either side may be wrong."]}}, "(CH3)3CNH2": {"fastest_at_400_°C": "(CH3)3CNH2 → CH3C(CH3)NH2 + CH3", "log10 of a ceiling on the calculated channels' forward rate per second at 200, 300 and 400 °C": {"ωB97M-V": [-17.9, -11.6, -7.0], "PBE0-D3(BJ)": [-16.1, -9.9, -5.6], "r²SCAN-D4": [-13.8, -7.9, -3.9], "ωB97M(2)": [-18.6, -12.3, -7.6], "CCSD(T)": [-18.3, -11.8, -7.1]}}}}, "simulated_growth": {"about": "Simulated every 25 °C. Growth is the metal's atoms a nm² in the last cycle, and counts from 0.15. It's unlimited, as in chemical vapour deposition, if it's over 30 or if a dose of the precursor by itself still deposits over a quarter as much after 200 to 1,900 s of it, on the shared steps, which lack any traps or routes that this cycle's add. That deposit may then still be changing, by tenfold or more. What one reactant deposits otherwise is named at about that share, and etching is a net loss of the metal. Such rates assume an endless supply of gas. Self-limited growth needn't be saturated, since the cycle may clear the residues that stop a reactant by itself. A window is where growth is self-limited, the metal's share of the deposit is within 9 at.% of the film's, the precursor doesn't go on depositing with its residues, and no foreign solid is named. One is named only if it's favoured at the end of every dose (in unlimited growth, of the precursor's), among the elements and the incomplete set of compounds, nearly all binary, that were calculated. The face also has to hold over one atom a nm² of each of its foreign elements, even if only in whole ligands, so a solid may be favoured within a window too. Of several, the one that gains most for each of its atoms is named, though another may be more stable. All four functionals put every checked deposition from a halide, a carbonyl or RuO4 too far uphill, by about half of its enthalpy's mean size, so a lack of growth, or etching, may be false even where they agree.", "doubt": "As the precursor lands, a ligand already lets go of much of its hold on the metal, so its binding includes that, and its first barriers aren't those of the whole molecule. Whether a search finds such a form is partly chance, and can make similar precursors' binding differ by over 2 eV. The precursor's carbon has no sink in the model's main runs, so any that stays shuts the face, and limits the growth by assumption. A lack of deposition by the precursor alone, or a window's upper end, is therefore no sign that it's stable. In the other limit, if its carbon can also become graphite with no barrier, which may be too easy, the precursor alone first goes on depositing at 175 °C in rev-vdW-DF2. Only bare C atoms and chains become graphite, so any other fragments can jam the face, and delay that by over 100 K.", "rev-vdW-DF2": {"outcomes": {"50 to 375 °C": "no growth of Rh, with solid C favoured", "400 to 650 °C": "unlimited growth, with solid C favoured"}, "°C": [100, 150, 200, 250, 300, 350, 400], "Rh in a cycle": [0, 0, 0, 0, 0, 0.035, 0.31], "Rh from the precursor alone, with no sink for its carbon": [0, 0, 0, 0, 0.0053, 0.045, 0.34], "Rh from the precursor alone, if its residues can form solids, and its carbon graphite, with no barrier": [0, 0, 1.4, 2.3, 20, 260, 140000], "C left in broken ligands by its first dose": [12, 12, 12, 12, 12, 12, 12], "at_375_°C_where_the_cycles_give_no_growth": {"left_on_each_nm2": {"CCHC*": 3.6, "N*": 0.42, "C2*": 0.38, "CH3C(C)C*": 0.079}, "most_limiting_step": "C2H2* → C2H2(g), in the dose and purge of Rh(CH2CHCH2)3. Its barrier on the bare face is 2.86 eV. Made ten times faster both ways, it raises the growth a few cycles later from 0.11 to 4.2, the most of 24 tried that pile up no residue. Over the last 20 of 200 more cycles the mean growth is 4.2 with that haste, and 0.11 without."}}, "r²SCAN+rVV10": {"outcomes": {"50 to 400 °C": "no growth of Rh, with solid C favoured", "425 to 650 °C": "unlimited growth, with solid C favoured"}, "°C": [100, 150, 200, 250, 300, 350, 400], "Rh in a cycle": [0, 0, 0, 0, 0, 0.0085, 0.059], "Rh from the precursor alone, with no sink for its carbon": [0, 0, 0, 0, 0, 0.01, 0.074], "Rh from the precursor alone, if its residues can form solids, and its carbon graphite, with no barrier": [0, 0, 1.4, 1.6, 7.0, 75, 140000], "C left in broken ligands by its first dose": [12, 12, 12, 12, 12, 12, 12], "at_400_°C_where_the_cycles_give_no_growth": {"left_on_each_nm2": {"CCHC*": 3.5, "N*": 1.3, "C2*": 0.52, "C*": 0.09}, "most_limiting_step": "C2H2* → C2H2(g), in the dose and purge of Rh(CH2CHCH2)3. Its barrier on the bare face is 3.15 eV. Made ten times faster both ways, it raises the growth a few cycles later from 0.059 to 3, the most of 24 tried that pile up no residue. Over the last 20 of 200 more cycles the mean growth is 3 with that haste, and 0.059 without."}}, "optB88-vdW": {"outcomes": {"50 to 275 °C": "no growth of Rh, with solid C favoured", "300 to 650 °C": "unlimited growth, with solid C favoured"}, "°C": [100, 150, 200, 250, 300, 350, 400], "Rh in a cycle": [0, 0, 0, 0.027, 0.32, 2.6, 5.5], "Rh from the precursor alone, with no sink for its carbon": [0, 0, 0, 0.029, 0.4, 2.7, 5.5], "Rh from the precursor alone, if its residues can form solids, and its carbon graphite, with no barrier": [0, 0.0058, 1.4, 3.6, 43, 470, 140000], "C left in broken ligands by its first dose": [12, 12, 12, 12, 12, 12, 12], "at_275_°C_where_the_cycles_give_no_growth": {"left_on_each_nm2": {"CCHC*": 3.6, "CH3C(C)C*": 0.36, "N*": 0.29, "C2*": 0.069}, "most_limiting_step": "C2H2* → C2H2(g), in the dose and purge of Rh(CH2CHCH2)3. Its barrier on the bare face is 2.71 eV. Made ten times faster both ways, it raises the growth a few cycles later from 0.1 to 1.9, the most of 10 tried that pile up no residue. Over the last 20 of 200 more cycles the mean growth is 1 with that haste, and 0.091 without."}}, "RPBE": {"outcomes": {"50 to 650 °C": "no growth of Rh, with solid C favoured"}, "°C": [100, 150, 200, 250, 300, 350, 400], "Rh in a cycle": [0, 0, 0, 0, 0.008, 0.028, 0.047], "Rh from the precursor alone, with no sink for its carbon": [0, 0, 0, 0, 0, 0.011, 0.046], "Rh from the precursor alone, if its residues can form solids, and its carbon graphite, with no barrier": [0, 1.1, 20, 34, 22, 16, 11], "C left in broken ligands by its first dose": [9.2, 7.8, 5.4, 4.3, 4.0, 3.9, 3.8], "at_400_°C_where_the_cycles_give_no_growth": {"left_on_each_nm2": {"C*": 3.4, "C2*": 0.98}, "most_limiting_step": "C2H2* → C2H2(g), in the dose and purge of Rh(CH2CHCH2)3. Its barrier on the bare face is 2.10 eV. Made ten times faster both ways, it raises the growth a few cycles later from 0.047 to 0.25, the most of 12 tried that pile up no residue. Over the last 20 of 200 more cycles the mean growth is 0.25 with that haste, and 0.047 without."}}, "rev-vdW-DF2, if every adsorbate crowds every other": {"50 to 425 °C": "no growth of Rh, with solid C favoured", "450 to 650 °C": "unlimited growth, with solid C favoured"}}, "one_simulated_cycle": {"about": "Cycle 64 of rev-vdW-DF2's simulation at 400 °C, on each nm². Only the largest amounts are given.", "doses": [{"dose": "Rh(CH2CHCH2)3", "gases_given_off_less_taken_up": {"C2H2(g)": 1.4, "H2(g)": 0.91, "Rh(CH2CHCH2)3(g)": -0.31, "HCN(g)": 0.012}, "left_after_its_purge": {"CCHC*": 3.6, "C2*": 0.52, "N*": 0.22, "C*": 0.11}}, {"dose": "(CH3)3CNH2", "gases_given_off_less_taken_up": {"H2(g)": 0.16, "C2H2(g)": 0.057, "(CH3)3CNH2(g)": -0.04, "HCN(g)": 0.028}, "left_after_its_purge": {"CCHC*": 3.5, "C2*": 0.59, "N*": 0.23, "C*": 0.11}}]}, "simulated_window_up_to_400_°C": {"rev-vdW-DF2": "none", "r²SCAN+rVV10": "none", "optB88-vdW": "none", "RPBE": "none", "agreement": "No functional has one.", "rev-vdW-DF2, if every adsorbate crowds every other": "none"}}